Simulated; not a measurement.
{"formula": "Ni2RhZn", "space_group": "I4/mmm", "property": "orbital make-up of the electronic states", "method": {"name": "r²SCAN, with Löwdin's projections of the states", "program": "our DFT code", "known_error": "In our tests on 61 crystals, our DFT code and VASP agreed within 0.05 eV on a centre and 1 point on a share nine times in ten, but another choice of orbitals often changes a share by 10 to 60% of itself, and typically moves a centre by 0.1 eV, or by 0.3 for an early metal's d and 0.7 for a metal's p."}, "notes": ["Our DFT code projects the states on free atoms' orbitals, made orthogonal by Löwdin's method, and our own script averages over energy, so counts and shares are approximate.", "A shell's centre is the mean energy of the middle 80% of its filled states, over all its element's atoms, and its marks are the means around their 10% and 90% points. Its count includes its share of the bonds, so a formally empty shell has one too.", "In our tests against measurement (in arXiv:1505.05245 and arXiv:2007.11150), r²SCAN put the d states of Zn and Cd 1.6 to 3.2 eV too high.", "Energies are from the Fermi level, and states are counted down to −12 eV, or −17 for Zn 3d. A shell may have gaps between its marks, so its centre is a mean and needn't be a level. Weight in a distant band can pull a mark far out, and the centre too.", "Densities of states are of both spins, and are converged to about 5%, except beside narrow peaks and in dips. Those at the Fermi level are averaged over about 0.1 eV, so beside a steep edge they take in its tail.", "The rest of the states lies in shells that aren't named, such as most elements' outer s, or in no orbital, as between the atoms. Most metals' empty p shells aren't projected on, so their neighbours' counts and shares take in part of that weight.", "The remaining notes are on the crystal's structure and ground state.", "r²SCAN can give a metal moments that are too large, or that the real one lacks, and can choose the wrong order."], "values": {"filled_shells": {"Ni 3d": {"electrons_per_atom": 8.9, "centre_eV": -1.93, "lower_mark_eV": -3.8, "upper_mark_eV": -0.6}, "Rh 4d": {"electrons_per_atom": 8.6, "centre_eV": -2.78, "lower_mark_eV": -5.1, "upper_mark_eV": -0.6}, "Zn 3d": {"electrons_per_atom": 10.0, "centre_eV": -7.33, "lower_mark_eV": -7.5, "upper_mark_eV": -6.5}}, "states_at_the_fermi_level_per_eV_per_atom": 0.6, "mean_states_per_eV_per_atom_in_ranges_from_the_fermi_level": {"−1.5 to 0 eV": 1.64, "−0.3 to 0 eV": 0.74, "0 to 0.3 eV": 0.61, "0 to 1.5 eV": 0.55}, "shares_at_the_fermi_level_percent": {"Ni 3d": 51, "Rh 4d": 31, "Zn 3d": 1, "the rest": 18}, "states_at_the_fermi_level_per_eV_per_atom_of_its_element": {"Ni 3d": 0.61, "Rh 4d": 0.74, "Zn 3d": 0.016}}, "structure": {"cell": {"a": 3.629, "c": 7.282}, "sites": [["Ni", "4d", 0, 0.5, 0.25], ["Rh", "2a", 0, 0, 0], ["Zn", "2b", 0, 0, 0.5]], "relaxed_in": "r²SCAN", "starting_structure": "a calculated one from the Alexandria database"}, "ground_state": {"method": "r²SCAN", "program": "our DFT code", "energy_above_hull_meV_per_atom": 85, "magnetic_order": "ferromagnetic"}, "notes_on_the_results": {"notes": ["Within 1.5 eV of the Fermi level the density of states, per eV and atom and averaged over about 0.1 eV, is highest (2.12) at the lower end of that range. Within 1.5 eV of the Fermi level it is lowest (0.31) at the upper end of that range."]}, "run_times": {"this_property": ["Our DFT code, r²SCAN single point with density of states (4 atoms, 11×11×11 k-mesh, 20×20×20 k-mesh for the density of states, spin-polarised): 22 s on 16 vCPUs (Intel Xeon)."]}}